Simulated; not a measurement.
{"formula": "MgPdZn", "space_group": "Cmcm", "property": "plasma frequency and Fermi velocity", "method": {"name": "r²SCAN", "program": "The DFT code and BoltzTraP2 26.3.1", "known_error": "In our tests on 28 metals, its plasma frequencies missed the measured ones by 13% in the median and were mostly too high, most of all in the magnets Fe and FeSn, at 1.7 and 2.6 times the measured."}, "notes": ["BoltzTraP2 interpolated the bands from 369 irreducible k-points. The sums over the Fermi surface are at 300 K, without spin–orbit coupling. The plasma frequency is Drude's, unscreened. All electrons are taken to have one mean free path λ, which isn't calculated. Correlations that make electrons heavier are left out."], "caution": "The crystal's structure or ground state is in some doubt; see the notes after the results.", "structure": {"cell": {"a": 3.575, "b": 12.574, "c": 4.064}, "sites": [["Mg", "4c", 0, 0.0812, 0.25], ["Pd", "4c", 0, 0.406, 0.25], ["Zn", "4c", 0, 0.7505, 0.25]], "relaxed_in": "r²SCAN", "starting_structure": "a calculated one from the Alexandria database"}, "values": {"plasma_frequency_eV": 6.26, "rms_fermi_velocity_1e5_m_per_s": 9.65, "resistivity_times_mean_free_path_1e-16_ohm_m2": 12.6, "lowest_plasma_frequency_eV": 5.47, "highest_plasma_frequency_eV": 6.87, "resistivity_times_mean_free_path_along_best_axis_1e-16_ohm_m2": 10.7, "resistivity_times_mean_free_path_along_worst_axis_1e-16_ohm_m2": 15.4}, "ground_state": {"method": "r²SCAN", "program": "dft", "energy_above_hull_meV_per_atom": 21, "magnetic_order": "none"}, "notes_on_the_results": {"notes": ["The plasma frequency is 6.87 eV along a, 6.36 along c and 5.47 along b, with a root mean square of 6.26. On their own k-mesh, these sums have 0.25 states per eV and atom at the Fermi level.", "The resistivity times λ is 10.7 × 10⁻¹⁶ Ω m² along a, 12.6 along c and 15.4 along b, with a harmonic mean of 12.6.", "The remaining notes are on the crystal's structure and ground state.", "Learned potentials relaxed some other structures of this formula and put them higher, and DFT didn't calculate them, so one may still be lower."]}, "run_times": {"this_property": ["r²SCAN single point with band energies, 2 runs (6 atoms, 480 k-points): 12 s (bands at 156 k-points) and 19 s (bands at 320 k-points) on 4 vCPUs (AMD EPYC).", "r²SCAN single point with band energies (6 atoms, 480 k-points, bands at 369 k-points): 7 s on 16 vCPUs (AMD EPYC).", "BoltzTraP2, band interpolation and Boltzmann transport, 2 runs (6 atoms, 4 bands): 10 s (369 irreducible k-points) and 11 s (156 irreducible k-points) on 4 vCPUs (Intel Xeon).", "Together these used 5.3 vCPU-minutes."]}}